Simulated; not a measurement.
{"formula": "Sc3RhGaAl2Sn2", "space_group": "Amm2", "property": "orbital make-up of the electronic states", "method": {"name": "r²SCAN, with Löwdin's projections of the states", "program": "our DFT code", "known_error": "In our tests on 61 crystals, our DFT code and VASP agreed within 0.05 eV on a centre and 1 point on a share nine times in ten, but another choice of orbitals often changes a share by 10 to 60% of itself, and typically moves a centre by 0.1 eV, or by 0.3 for an early metal's d and 0.7 for a metal's p."}, "notes": ["Our DFT code projects the states on free atoms' orbitals, made orthogonal by Löwdin's method, and our own script averages over energy, so counts and shares are approximate.", "A shell's centre is the mean energy of the middle 80% of its filled states, over all its element's atoms, and its marks are the means around their 10% and 90% points. Its count includes its share of the bonds, so a formally empty shell has one too.", "Energies are from the Fermi level, and states are counted down to −12 eV, or −17 for Sc 3d, Ga 4s, Ga 4p, Al 3p, Sn 5s and Sn 5p. A shell may have gaps between its marks, so its centre is a mean and needn't be a level. Weight in a distant band can pull a mark far out, and the centre too.", "Densities of states are of both spins, and are converged to about 5%, except beside narrow peaks and in dips. Those at the Fermi level are averaged over about 0.1 eV, so beside a steep edge they take in its tail.", "The rest of the states lies in shells that aren't named, such as most elements' outer s, or in no orbital, as between the atoms. Most metals' empty p shells aren't projected on, so their neighbours' counts and shares take in part of that weight.", "The d shell of Sc is wide enough to take in part of the neighbours' states, so its weight in the filled states and at the Fermi level can be too high.", "These states are calculated without spin–orbit coupling, which would split Sn 5p."], "values": {"filled_shells": {"Sc 3d": {"electrons_per_atom": 1.9, "centre_eV": -2.15, "lower_mark_eV": -5.7, "upper_mark_eV": -0.4}, "Rh 4d": {"electrons_per_atom": 8.4, "centre_eV": -3.18, "lower_mark_eV": -4.7, "upper_mark_eV": -2.0}, "Ga 4s": {"electrons_per_atom": 1.1, "centre_eV": -7.26, "lower_mark_eV": -10.0, "upper_mark_eV": -2.6}, "Ga 4p": {"electrons_per_atom": 2.4, "centre_eV": -3.74, "lower_mark_eV": -8.2, "upper_mark_eV": -1.1}, "Al 3p": {"electrons_per_atom": 2.3, "centre_eV": -3.83, "lower_mark_eV": -8.5, "upper_mark_eV": -1.1}, "Sn 5s": {"electrons_per_atom": 1.3, "centre_eV": -8.37, "lower_mark_eV": -10.1, "upper_mark_eV": -4.2}, "Sn 5p": {"electrons_per_atom": 3.1, "centre_eV": -3.23, "lower_mark_eV": -6.5, "upper_mark_eV": -1.3}}, "states_at_the_fermi_level_per_eV_per_atom": 0.3, "mean_states_per_eV_per_atom_in_ranges_from_the_fermi_level": {"−1.5 to 0 eV": 0.4, "−0.3 to 0 eV": 0.28, "0 to 0.3 eV": 0.39, "0 to 1.5 eV": 0.63}, "shares_at_the_fermi_level_percent": {"Sc 3d": 62, "Al 3p": 9, "Rh 4d": 8, "Sn 5p": 6, "Ga 4p": 5, "Ga 4s": 1, "Sn 5s": 1, "the rest": 7}, "states_at_the_fermi_level_per_eV_per_atom_of_its_element": {"Sc 3d": 0.55, "Rh 4d": 0.22, "Ga 4s": 0.025, "Ga 4p": 0.14, "Al 3p": 0.13, "Sn 5s": 0.009, "Sn 5p": 0.085}}, "structure": {"cell": {"a": 4.16, "b": 12.013, "c": 6.986}, "sites": [["Sc", "2a", 0, 0, 0], ["Sc", "4d", 0, 0.1962, 0.4091], ["Rh", "2a", 0, 0, 0.6112], ["Ga", "2b", 0.5, 0, 0.3801], ["Al", "4e", 0.5, 0.112, 0.7201], ["Sn", "4e", 0.5, 0.1672, 0.1063]], "relaxed_in": "r²SCAN", "starting_structure": "a calculated one from the Open Quantum Materials Database"}, "ground_state": {"method": "r²SCAN", "program": "our DFT code", "energy_above_hull_meV_per_atom": 51, "magnetic_order": "none"}, "notes_on_the_results": {"notes": ["Within 1.5 eV of the Fermi level the density of states, per eV and atom and averaged over about 0.1 eV, is highest (0.86) at +0.60 eV. Within 1.5 eV of the Fermi level it is lowest (0.22) at −0.60 eV."]}, "run_times": {"this_property": ["Our DFT code, r²SCAN single point with density of states (9 atoms, 324 k-points, 1,936-point k-mesh for the density of states): 36 s on 16 vCPUs (AMD EPYC)."]}}